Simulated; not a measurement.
{"formula": "C2H5NS", "space_group": "P2_1/c", "property": "Bader charges", "method": {"name": "r²SCAN+rVV10, with Bader's analysis of the density", "program": "our DFT code", "known_error": "In our tests on over 100 crystals, our DFT code's and VASP's mean charges of an element differed by 0.01 e in the median, and by about 0.3 e at most, in perchlorates, where our DFT code's match a calculation with all the electrons."}, "notes": ["Sites are numbered by element in the order of the structure's list, and are given only where an element's atoms differ by 0.05 e or more.", "A Bader charge is not an oxidation state: in a salt it's usually smaller, and in an alloy it also counts how the atoms share the space.", "Our own script averages the atoms' charges, and gives any maximum of the density on a bond between two like atoms of a non-metal or metalloid to those atoms.", "The remaining notes are on the crystal's structure and ground state.", "In a crystal of molecules, the gap in r²SCAN+rVV10 was typically 35 to 45% narrower than by G₀W₀ in our tests."], "structure": {"cell": {"a": 6.863, "b": 9.775, "c": 10.964, "beta": 100.31}, "sites": [["C", "4e", 0.1648, 0.076, 0.1842], ["C", "4e", 0.2286, 0.0597, 0.0618], ["C", "4e", 0.2703, 0.5909, 0.0101], ["C", "4e", 0.2839, 0.5622, 0.1454], ["H", "4e", 0.0221, 0.128, 0.1735], ["H", "4e", 0.1547, 0.5229, 0.7289], ["H", "4e", 0.1455, 0.6599, 0.9799], ["H", "4e", 0.2495, 0.0025, 0.4548], ["H", "4e", 0.2382, 0.1411, 0.6105], ["H", "4e", 0.274, 0.1394, 0.2438], ["H", "4e", 0.2643, 0.0932, 0.7674], ["H", "4e", 0.3093, 0.6373, 0.6036], ["H", "4e", 0.342, 0.5811, 0.4563], ["H", "4e", 0.404, 0.6437, 0.9943], ["N", "4e", 0.2599, 0.0659, 0.6768], ["N", "4e", 0.3015, 0.5602, 0.5395], ["S", "4e", 0.2096, 0.19, 0.9591], ["S", "4e", 0.3268, 0.6896, 0.2503]], "relaxed_in": "r²SCAN+rVV10", "starting_structure": "a measured one from the Crystallography Open Database"}, "values": {"mean_charges_e": {"C": 0.15, "H": 0.22, "N": -1.31, "S": -0.11}, "charges_of_unlike_sites_e": {"C1": -0.04, "C2": 0.35, "C3": -0.04, "C4": 0.33, "H1": 0.07, "H2": 0.04, "H3": 0.07, "H4": 0.04, "H5": 0.47, "H6": 0.07, "H7": 0.47, "H8": 0.47, "H9": 0.47, "H10": 0.06}, "mean_basin_volumes_Å3": {"C": 9.4, "H": 5.0, "N": 16.2, "S": 30.2}}, "ground_state": {"method": "r²SCAN+rVV10", "program": "our DFT code", "energy_above_hull_meV_per_atom": 86, "magnetic_order": "none"}, "run_times": {"this_property": ["Our DFT code, r²SCAN+rVV10 single point with Bader charges (72 atoms, 60 k-points): 30 s on 16 vCPUs (AMD EPYC)."]}}